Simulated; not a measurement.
{"film": "amorphous In–Ga–Zn oxide (In:Ga:Zn = 5:1:3)", "defect": "an oxygen vacancy", "method": "Plane-wave PAW DFT in VASP 6.6.1, with the potentials In_d, Ga_d_GW, Zn, O and H, at 450 eV, in a periodic amorphous cell of about 72 metal atoms, made self-consistent at the one k-point (¼, ¼, ¼). Each run begins with a rough one in PBEsol, which in a charged cell gives a BRMIX warning, as it starts from neutral atoms. Every run is a single point at a structure that r²SCAN relaxed in our DFT code, in a cell that a learned potential had quenched. A defect's structure is a minimum from a search about one site. It needn't be the lowest there, nor its charge the stable one. The cell has one defect for about 100 O, and a uniform background cancels any charge. Its O are matched to the perfect film's by the least movement, which also names any vacant site, and a distance from the defect is from the nearest of that site and its H. r²SCAN and LAK are meta-GGAs, and HSE06 is a screened hybrid. A shift is a core electron's binding energy, as XPS sees it, less its element's mean in the perfect cell. An initial-state shift has no hole, and is that of the depth of r²SCAN's 1s level, for the metals too. A shift with the hole comes from the cost in total energy of taking an electron from one atom's O 1s, In 3d, Ga 2p or Zn 2p shell and out of the cell, while the valence electrons relax, without spin, and the atoms and the other core electrons are held. That cost less the 1s level's depth is set against its mean over eight O, or two atoms of that metal, drawn at random from the perfect cell, and the difference is added to the initial-state shift. A defect's cell is aligned with the perfect one on the levels of the half of the atoms that lie furthest from the defect. The atoms described are any hydroxyl's O, the nearest metal to any H on metal and, where electrons are trapped, the nearby metal or pair of metals whose spheres gain most s electrons in r²SCAN. Beside an H, those must also match the metals that hold the electrons in our DFT code. If that leaves no O or no metal, the most changed one is added, which is that within 4 Å whose 1s level the defect moves most, up or down. In, Ga and Zn count as bonded to O within 2.65, 2.35 and 2.5 Å, and to H within 2.45, 2.2 and 2.25, and H to O within 1.3.", "film's_making": "The film is modelled by 6 cubic, periodic and stoichiometric cells of 168 atoms, with no surface and no hydrogen of their own. A learned potential cooled each from a melt, at 10 K/ps from 1,900 to 700 K, at no pressure. 2 more of this film's cells were dropped for beginning to crystallise. r²SCAN relaxed the cells to zero pressure, though a cube keeps a shear stress of about 1 GPa, and aged them: it put a vacancy (neutral, and +2) or a proton at each O, or a hydride beside each metal atom, relaxed, undid that and relaxed again, and kept any form that was over 0.04 eV lower with no O–O or metal–metal bond. A wider search can still find lower ones. A sputtered or ALD film isn't made so, and its structure may differ.", "known_errors": "An initial-state shift can have the wrong sign beside a defect: in our first 450 or so defects, r²SCAN's hole added 0.4 to 1.0 eV at a hydroxyl, and took 0.3 to 1.0 eV from a metal with trapped electrons, 0.2 ± 0.1 from a hydride's metal and 0.1 ± 0.2 from an O beside a vacancy. Beside a charged defect that was alone, with no free carriers, the shifts would be roughly 0.2 eV higher for each positive charge and lower for each negative one, which can be 100% of them, and that isn't added. The few drawn atoms leave the zero of the shifts with a hole unsure by about 0.04 eV, or 8% of a shift of 0.5 eV. In five defects' cells, a cutoff of 600 eV or four k-points moved r²SCAN's shifts by at most 0.01 eV, or 2% of their mean size. Between gases, such shifts were within about 5% of those of PySCF with all electrons, though each metal had only two or three gases. No larger cell was tried, and no second code has repeated a film.", "lab_check": "Against hydroxyls' measured O 1s shifts in eight crystalline hydroxides and oxyhydroxides, r²SCAN's were 14% (0.16 eV) off on average, mostly too small, which passes our bar of 25%. LAK's and HSE06's were 12% off. In amorphous InGaZnO₄, ZnGa₂O₄ and ZnAl₂O₄, seven separations of O 1s from a metal's line, less the same in that metal's own oxide, were 92% (0.23 eV) off in r²SCAN, which misses that bar, though the sources themselves scatter by 0.1 to 0.3 eV. The shifts of metal–metal bonds in GaSe and InSe had the right sign and were 33% too small, but are too few for a test. No shift at a vacancy or a hydride was checked.", "series": "XPS shifts: oxygen vacancies in amorphous In–Ga–Zn oxide (In:Ga:Zn = 5:1:3)", "cell": {"name": "cell 5, site 89, from a later search", "atoms_with_no_defect": "In40 Ga8 Zn24 O96", "side_Å": 12.97, "film's_density_g/cm³": 6.31}, "charge": "+2", "metals_about_the_vacant_site_in_the_perfect_film": "In3Zn", "atoms_within_4_Å_of_the_defect_or_described_below,_by_their_numbers_in_this_cell,_xyz_in_Å": "the vacant site: 0.00 0.00 0.00; Zn 58: -1.44 1.24 -1.07; O 92: -0.02 2.39 -0.27; O 154: -2.05 0.93 0.86; In 23: 1.90 1.52 0.06; In 29: 1.30 -1.56 1.48; O 115: -0.26 -2.46 0.49; In 16: -2.00 -1.16 1.10; O 86: -0.20 -0.58 2.55; O 99: 2.79 -0.32 0.60; O 80: -0.82 0.50 -2.78; O 150: 2.19 0.63 -1.94; In 5: -0.70 2.27 1.83; O 163: 1.33 1.75 2.15; O 161: -2.40 -1.71 -0.94; O 160: 0.84 -2.29 -2.43; In 39: -0.89 -3.03 -1.58; In 17: 1.08 -0.40 -3.51; O 103: -3.34 0.96 -1.54; Zn 48: 3.55 -0.61 -1.25", "about_this_form": ["A wider search in r²SCAN has since found a lower form at this site and charge."], "atoms": [{"line": "O 1s of atom 115", "is": "the most changed O within 4 Å", "neighbours_(and_how_many_O_each_metal_has)": "In at 2.06 Å (4 O), In at 2.21 Å (6 O), In at 2.24 Å (5 O), In at 2.25 Å (6 O)", "from_the_defect_Å": 2.52, "in_the_perfect_film": "In at 2.07 Å (5 O), In at 2.10 Å (5 O), In at 2.18 Å (5 O), In at 2.46 Å (6 O)", "moved_from_there_Å": 0.27, "initial-state_shift_in_r²SCAN_eV": 0.4, "of_which_the_change_from_the_perfect_film_eV": 0.54, "shift_with_the_hole_eV": {"r²SCAN": 0.25, "LAK": 0.28, "HSE06": 0.3}}, {"line": "In 3d of atom 23", "is": "the most changed metal within 4 Å", "neighbours": "O at 2.08, 2.11, 2.14, 2.17 and 2.21 Å; nearest metal Zn at 3.00 Å", "from_the_defect_Å": 2.44, "in_the_perfect_film": "O at 2.16, 2.16, 2.18, 2.21, 2.23 and 2.23 Å; nearest metal Zn at 3.01 Å", "moved_from_there_Å": 0.3, "initial-state_shift_in_r²SCAN_eV": 0.54, "of_which_the_change_from_the_perfect_film_eV": 0.41, "shift_with_the_hole_eV": {"r²SCAN": 0.54, "LAK": 0.55, "HSE06": 0.59}}], "other_atoms_within_4_Å": {"columns": "the atom (and its neighbours), its distance from the defect in Å, its initial-state shift in r²SCAN, and the change in that from the perfect film, in eV", "rows": ["Zn 58 (4 O) 2.18 0.54 0.33", "O 92 (In2Zn2) 2.40 0.83 0.21", "O 154 (In3Zn, was In4) 2.41 0.20 0.18", "In 29 (4 O, was 5 O) 2.51 0.31 0.40", "In 16 (6 O) 2.56 0.31 0.12", "O 86 (In4) 2.62 0.04 0.40", "O 99 (In2Zn2) 2.87 0.71 0.43", "O 80 (In3Zn) 2.94 0.08 0.15", "O 150 (In2Zn2) 2.99 0.33 0.11", "In 5 (5 O) 3.00 0.29 -0.03", "O 163 (In4) 3.07 0.49 0.22", "O 161 (In4) 3.09 0.31 -0.08", "O 160 (In2Ga) 3.44 0.13 0.10", "In 39 (5 O) 3.53 0.23 0.37", "In 17 (6 O) 3.69 -0.31 0.16", "O 103 (In2Zn2) 3.80 -0.40 -0.23", "Zn 48 (4 O) 3.82 0.04 0.11"]}, "initial-state_shifts_in_r²SCAN_of_the_cell's_95_O": {"mean_change_from_the_perfect_film_of_the_11_within_4_Å_eV": 0.18, "greatest_eV": {"here": 0.97, "at_the_same_sites_in_the_perfect_film": 0.98}, "number_over_+0.8_eV": {"here": 2, "at_the_same_sites_in_the_perfect_film": 2}}, "rough_addition_to_the_shifts_beside_the_defect_if_it_were_alone,_with_no_background_or_free_carriers,_as_a_point_charge_in_the_film's_calculated_static_permittivity_eV": 0.36, "mean_seconds_for_one_hole_on_16_vCPUs,_with_the_last_two_starting_from_r²SCAN's_orbitals": {"the start in PBEsol": 222, "r²SCAN": 413, "LAK": 482, "HSE06": 2228}, "run_times": ["r²SCAN ground state, with core levels and field gradients, in VASP, 2 runs (167 to 168 atoms): 641 to 848 s each on 16 vCPUs (AMD EPYC, Intel Xeon).", "single points with a core hole in r²SCAN, then LAK, then HSE06, in VASP, 2 runs (167 atoms): 3,343 to 3,352 s each on 16 vCPUs (AMD EPYC, Intel Xeon).", "LAK ground state, with core levels and field gradients, in VASP (167 atoms): 861 s on 16 vCPUs (AMD EPYC).", "HSE06 ground state, with core levels and field gradients, in VASP (167 atoms): 2,919 s on 16 vCPUs (AMD EPYC)."]}